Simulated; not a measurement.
{"formula": "Rb6CaCl8", "space_group": "R-3", "property": "spin–orbit splittings at the band edges", "method": {"name": "r²SCAN with spin–orbit coupling", "program": "dft", "known_error": "In our tests on 11 semiconductors with no atom heavier than tellurium, r²SCAN's split-off energies were typically 5% under the measured ones (in Carrier and Wei, arXiv:cond-mat/0403409), while its gaps are usually too narrow, and its spin splittings have had only one test against measurement (Sakano et al., arXiv:1205.3005)."}, "notes": ["The bands, and so the gap, were made self-consistent with spin–orbit coupling, with no atom moved.", "The crystal has an inversion, which with time reversal keeps every level twofold, so no band's spins are split.", "Coordinates of k are in the reciprocal axes of the conventional cell.", "The remaining notes are on the crystal's structure and ground state.", "The gap of a halide in r²SCAN+rVV10 is typically 25 to 35% too narrow, by our tests."], "structure": {"cell": {"a": 9.436, "c": 18.883}, "sites": [["Rb", "18f", 0.0177, 0.4086, 0.9183], ["Ca", "3a", 0, 0, 0], ["Cl", "6c", 0, 0, 0.3439], ["Cl", "18f", 0.0084, 0.2441, 0.0821]], "relaxed_in": "r²SCAN+rVV10", "starting_structure": "a calculated one from the Alexandria database"}, "values": {"r²SCAN_gap_without_the_coupling_eV": 5.55, "r²SCAN_gap_with_the_coupling_eV": 5.5, "valence_top_at": "zone-boundary point k = (0, 0, 1.5)", "conduction_bottom_at": "Γ", "valence_spin_splitting_meV": 0, "valence_spin_splitting_coefficient_α_eV_Å": 0, "conduction_spin_splitting_meV": 0, "conduction_spin_splitting_coefficient_α_eV_Å": 0}, "ground_state": {"method": "r²SCAN+rVV10", "program": "dft", "energy_above_hull_meV_per_atom": 26, "magnetic_order": "none"}, "notes_on_the_results": {"notes": ["Without the coupling, neither edge is a threefold level that lies clear of the other bands, so no split-off energy is given."]}, "run_times": {"this_property": ["r²SCAN single point, 2 runs (15 atoms): 11 s (3×3×3 k-mesh) and 23 s (80 k-points) on 4 vCPUs (Intel Xeon).", "r²SCAN single point with band energies (15 atoms, 3×3×3 k-mesh, bands at 43 k-points): 10 s on 16 vCPUs (Intel Xeon).", "r²SCAN single point with band energies (15 atoms, 3×3×3 k-mesh, bands at 21 k-points): 21 s on 4 vCPUs (Intel Xeon).", "r²SCAN+SOC single point with band energies (15 atoms, 3×3×3 k-mesh, with a search for the band edges over many further k-points): 19 s on 16 vCPUs (Intel Xeon).", "Together these used 11 vCPU-minutes."]}}